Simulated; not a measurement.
{"formula": "CuInS2", "space_group": "I-42d", "property": "relaxed structure and ground state", "method": {"name": "SCAN", "program": "VASP 6.6.1", "in_general": "The crystal is relaxed with density functional theory in VASP, a plane-wave PAW code, using SCAN, a meta-GGA functional, with spin. DFT starts from a learned potential's guess (PET-MAD or PET-OMat) where that lies near the starting structure, and from the starting structure too where the guess goes far. A few collinear magnetic orders are tried wherever a moment survives, and the relaxation keeps the starting symmetry unless such an order lowers it. All this is at 0 K, for perfectly ordered crystals, without zero-point energy, spin–orbit coupling, a Hubbard U or long-range dispersion forces. VASP gives the energies, forces and stresses, and our own optimiser moves the atoms and the cell, with the stress corrected for the finite cutoff."}, "structure": {"cell": {"a": 5.511, "c": 11.095}, "sites": [["Cu", "4a", 0, 0, 0], ["In", "4b", 0, 0, 0.5], ["S", "8d", 0.2207, 0.25, 0.125]], "relaxed_in": "SCAN", "starting_structure": "a measured one from the Crystallography Open Database", "before_relaxation": {"space_group": "I-42d", "cell": {"a": 5.523, "c": 11.12}, "sites": [["Cu", "4a", 0, 0, 0], ["In", "4b", 0, 0, 0.5], ["S", "8d", 0.214, 0.25, 0.125]]}}, "values": {"volume_Å3_per_atom": 21.06, "density_g_per_cm3": 4.78, "formation_energy_eV_per_atom": -0.618, "band_gap_eV": 0.3, "least_direct_gap_eV": 0.3, "magnetic_order": "none"}, "measured": ["Measured at an unlisted temperature: a = 5.523 Å and c = 11.120 Å (Brandt et al., Solid State Communications, 1973; COD 9009929). The relaxed volume is 0.7% smaller. In the measured cell, the relaxed fractional coordinates put every atom within 0.04 Å of its measured place."], "notes_on_the_results": {"notes": ["Relaxed CuInS₂: space group I-42d, 8 atoms in the primitive cell, 21.06 Å³ per atom, 4.78 g/cm³", "Neighbours: Cu has 4 S at 2.30 Å [CuS₄ tetrahedron]. In has 4 S at 2.49 Å [InS₄ tetrahedron]. S has 2 Cu at 2.30 Å and 2 In at 2.49 Å. The shortest Cu–In distance is 3.90 Å, Cu–Cu 3.91 Å and In–In 3.91 Å.", "Formation energy: −0.618 eV per atom, from fcc Cu (space group Fm-3m), tetragonal In (space group I4/mmm) and orthorhombic S₈ (space group Fddd).", "Magnetism: no moments survive from a start with parallel spins.", "Band gap (SCAN): 0.30 eV, direct, at Γ."]}, "run_times": {"this_calculation": ["VASP, SCAN single point, 3 runs (8 atoms): from 3.5 min (32 k-points, spin-polarised, light settings) to 4.7 min (128 k-points) on 4 vCPUs (AMD EPYC), summing to 13 min.", "The learned potential PET-OMat, finite-difference Hessian to precondition DFT's relaxation (8 atoms): 11 s on 4 vCPUs (AMD EPYC).", "VASP, SCAN relaxation (8 atoms, 75 k-points, 3 steps): 3.9 min on 16 vCPUs (Intel Xeon).", "VASP, SCAN single point with band energies (8 atoms, 147 k-points, bands at 93 k-points): 4.3 min on 16 vCPUs (Intel Xeon).", "Together these used 3.0 vCPU-hours."]}}